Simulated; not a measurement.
{"formula": "CoFeRhS4", "space_group": "P4_122", "property": "orbital make-up of the electronic states", "method": {"name": "r²SCAN, with Löwdin's projections of the states", "program": "our DFT code", "known_error": "In our tests on 61 crystals, our DFT code and VASP agreed within 0.05 eV on a centre and 1 point on a share nine times in ten, but another choice of orbitals often changes a share by 10 to 60% of itself, and typically moves a centre by 0.1 eV, or by 0.3 for an early metal's d and 0.7 for a metal's p."}, "notes": ["Our DFT code projects the states on free atoms' orbitals, made orthogonal by Löwdin's method, and our own script averages over energy, so counts and shares are approximate.", "A shell's centre is the mean energy of the middle 80% of its filled states, over all its element's atoms, and its marks are the means around their 10% and 90% points. Its count includes its share of the bonds, so a formally empty shell has one too.", "Energies are from the Fermi level, and states are counted down to −12 eV, or −17 for S 3p. A shell may have gaps between its marks, so its centre is a mean and needn't be a level. Weight in a distant band can pull a mark far out, and the centre too.", "Densities of states are of both spins, and are converged to about 5%, except beside narrow peaks and in dips. Those at the Fermi level are averaged over about 0.1 eV, so beside a steep edge they take in its tail.", "The rest of the states lies in shells that aren't named, such as most elements' outer s, or in no orbital, as between the atoms. Most metals' empty p shells aren't projected on, so their neighbours' counts and shares take in part of that weight.", "The remaining notes are on the crystal's structure and ground state.", "r²SCAN can give a metal moments that are too large, or that the real one lacks, and can choose the wrong order."], "caution": "The crystal's structure or ground state is in some doubt; see the notes after the results.", "values": {"filled_shells": {"Co 3d": {"electrons_per_atom": 7.5, "centre_eV": -2.61, "lower_mark_eV": -5.0, "upper_mark_eV": -0.8}, "Fe 3d": {"electrons_per_atom": 6.1, "centre_eV": -4.63, "lower_mark_eV": -6.1, "upper_mark_eV": -1.6}, "Rh 4d": {"electrons_per_atom": 7.8, "centre_eV": -2.93, "lower_mark_eV": -5.6, "upper_mark_eV": -1.0}, "S 3p": {"electrons_per_atom": 4.7, "centre_eV": -3.92, "lower_mark_eV": -6.2, "upper_mark_eV": -1.1}}, "states_at_the_fermi_level_per_eV_per_atom": 0.11, "mean_states_per_eV_per_atom_in_ranges_from_the_fermi_level": {"−1.5 to 0 eV": 0.68, "−0.3 to 0 eV": 0.36, "0 to 0.3 eV": 0.32, "0 to 1.5 eV": 0.62}, "shares_at_the_fermi_level_percent": {"S 3p": 34, "Fe 3d": 26, "Co 3d": 24, "Rh 4d": 11, "the rest": 5}, "states_at_the_fermi_level_per_eV_per_atom_of_its_element": {"Co 3d": 0.19, "Fe 3d": 0.2, "Rh 4d": 0.086, "S 3p": 0.066}}, "structure": {"cell": {"a": 6.972, "c": 9.785}, "sites": [["Co", "4c", 0.2575, 0.2575, 0.375], ["Fe", "4a", 0, 0.242, 0], ["Rh", "4b", 0.5, 0.2454, 0], ["S", "8d", 0.0065, 0.2539, 0.7525], ["S", "8d", 0.2537, 0.4798, -0.0076]], "relaxed_in": "r²SCAN", "starting_structure": "a calculated one from the Open Quantum Materials Database"}, "ground_state": {"method": "r²SCAN", "program": "our DFT code", "energy_above_hull_meV_per_atom": 30, "magnetic_order": "ferrimagnetic"}, "notes_on_the_results": {"notes": ["Within 1.5 eV of the Fermi level the density of states, per eV and atom and averaged over about 0.1 eV, is highest (1.11) at −1.40 eV. Within 1.5 eV of the Fermi level it is lowest (0.11) at the Fermi level.", "The remaining notes are on the crystal's structure and ground state.", "The ground state's bands, in r²SCAN, touch or overlap only slightly, and that functional can close a real gap."]}, "run_times": {"this_property": ["Our DFT code, r²SCAN single point with density of states (28 atoms, 100 k-points, 700-point k-mesh for the density of states, spin-polarised): 7.8 min on 16 vCPUs (Intel Xeon)."]}}